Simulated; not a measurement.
{"formula": "MgMnAu2", "space_group": "P4/mmm", "property": "electric field gradients and quadrupole couplings", "method": {"name": "r²SCAN", "program": "dft", "known_error": "These runs use the DFT code's usual PAW data, as the ground state did."}, "notes": ["The gradients are for atoms at rest. Vzz is the tensor's principal value of largest size. A coupling is the size of eQVzz/h, for the isotope's tabulated quadrupole moment Q (Stone, IAEA, INDC(NDS)-0833, 2021).", "Spin–orbit coupling is left out, which can move the gradients at and beside Au. In our tests it moved some heavy elements' by next to nothing, and Bi's in Bi₂Se₃ by over half.", "The gradients are those of the magnetic state, whose order, uneven filling of the orbitals or slight distortion can give a site a gradient or an asymmetry that the structure's symmetry forbids. Where it makes a site's atoms differ, the largest is given. An NQR line leaves out the hyperfine field of that order, which would split it.", "The remaining notes are on the crystal's structure and ground state.", "r²SCAN can give a metal moments that are too large, or that the real one lacks, and can choose the wrong order."], "caution": "Some of these results are doubtful; see the notes after them.", "values": {"sites": {"Mg": {"Vzz_1e21_V_per_m2": 0.25, "asymmetry": 0.0, "isotope": "25Mg", "quadrupole_coupling_size_MHz": 1.21, "highest_NQR_line_MHz": 0.363}, "Mn": {"Vzz_1e21_V_per_m2": -0.7, "asymmetry": 0.0, "isotope": "55Mn", "quadrupole_coupling_size_MHz": 5.56, "highest_NQR_line_MHz": 1.67}, "Au": {"Vzz_1e21_V_per_m2": -9.27, "asymmetry": 0.52, "Vzz_axis": "at right angles to c", "isotope": "197Au", "quadrupole_coupling_size_MHz": 123, "highest_NQR_line_MHz": 64.0}}}, "structure": {"cell": {"a": 4.502, "c": 3.328}, "sites": [["Mg", "1a", 0, 0, 0], ["Mn", "1c", 0.5, 0.5, 0], ["Au", "2e", 0, 0.5, 0.5]], "relaxed_in": "r²SCAN", "starting_structure": "a calculated one from the Alexandria database"}, "ground_state": {"method": "r²SCAN", "program": "dft", "energy_above_hull_meV_per_atom": 0, "magnetic_order": "antiferromagnetic"}, "notes_on_the_results": {"notes": ["By Löwdin's projections in the DFT code, Au's d orbitals hold 9.77 electrons, and dxy + dx²−y² − (dxz + dyz)/2 − dz² is +0.03, with z along the axis of Vzz. These counts move charge from anions to cations, so they compare only between sites with like neighbours, and to about 0.03 electron. A positive imbalance makes Vzz more positive, but uneven p orbitals, which aren't counted, often outweigh it.", "The gradient at Au is less sure than the known error says. Those of linear gold(I) were 11 to 38% too small, and those of square-planar gold(III) up to 1.9 mm/s off, most of all where the measured one is near zero.", "At Mg and Mn, a coarser mesh of k-points may change the gradient by up to a quarter, or by 0.04 × 10²¹ V/m² where it is small."]}, "run_times": {"this_property": ["r²SCAN single point with electric field gradients (8 atoms, 2,754 k-points, spin-polarised): 39 s on 16 vCPUs (Intel Xeon).", "r²SCAN single point with electric field gradients on a coarser k-mesh as a check (8 atoms, 1,274 k-points, spin-polarised): 61 s on 4 vCPUs (Intel Xeon).", "r²SCAN single point (8 atoms, 648 k-points, spin-polarised): 50 s on 4 vCPUs (Intel Xeon).", "Together these used 18 vCPU-minutes."]}}